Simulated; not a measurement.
{"material": "ZrO2 with Ti on 6.25% of the cation sites, as a (111) film at +2% biaxial strain", "series": ["Fluorite oxides with 2 Ti on cation sites, in a cell of 32 formula units, as a (111) film at +2% strain: the host changes", "ZrO2 with 2 X on cation sites, in a cell of 32 formula units, as a (111) film at +2% strain: the element X changes", "ZrO2 with 2 Ti on cation sites, in a cell of 32 formula units, as a (111) film: the strain changes", "ZrO2 with n Ti on cation sites, in a cell of 32 formula units, as a (111) film at +2% strain: the number n changes"], "method": "Plane-wave PAW DFT in our DFT code, with static nuclei, in a neutral periodic cell of 32 formula units, Zr30Ti2O64. Structures were searched with the learned potential PET-MAD, which also proposed the steps, and relaxed on r²SCAN+rVV10's forces at the k-point (¼, ¼, ¼). Values in r²SCAN, PBEsol and LDA are each relaxed again in that functional, on its own lattice, and HSE06's are single points on the r²SCAN+rVV10 structures. Energies, gaps and charges are taken on four k-points that include Γ, after a search for lower electronic states, which also tries spin in the main method, and in the others if the gap is narrow. A gap is between the last filled and the first empty level there, a defect's included. The smooth cutoff is centred at 570 eV, or 510 eV in HSE06. The film is a bulk cell with no surfaces, whose plane is held at this strain from the same composition's stress-free polar phase (positive is tensile). It can stretch and shear out of that plane. The polar phase's long axis is a, its polar and spacer layers alternate along b, and its polar axis is c. Space groups are those of the pure oxides. The starting state was tested for a plateau by relaxing its atoms further, towards 0.001 eV/Å, and then its cell if they moved, and any fall of over 0.5 meV per formula unit was kept. The reversed states and any minimum on a route weren't tested so. The cations are in one fixed quasi-random arrangement. Coordinations are Hoppe's effective ones, with their weighted bond lengths. The dopants' and vacancies' sites aren't searched again in the reversed state, so it can differ in energy. Uniform reversal is a climbing elastic band on which the rows of anions along c are held in step, as is the ions' net shift along a and b. The atoms are otherwise free. A barrier is its top over the starting state. That top wasn't tested for a second unstable direction, so a lower way may lie beside it. The polarisation is half the charge that a reversal moves along c, by Berry phases. Those phases, and the images' and the reversed state's energies, are at (¼, ¼, ¼). The steepest slope is the field along c at which the band's own path would run downhill throughout. Nothing is relaxed in a field, so it only estimates the intrinsic coercive field. Real films switch by nuclei and moving walls, at lower fields. The free path holds no atoms, and its barrier depends on the cell's size. It was searched with PET-MAD, on which its way between the saddles rests. The other methods have only the saddle that is highest in the main one.", "known_errors": ["The checks against measurements give mean differences, for r²SCAN+rVV10 unless another method is named. Our marks were set beforehand. A value's is in brackets, and changes between compositions or stresses have to be within 50% of their size, with 80% going the right way.", "The polarisation by the tetragonal route, against spontaneous ones inferred from Y-doped HfO2 films: 12% off on 3 values (mark 20%). This met our marks.", "That polarisation, against √3 times the remanent one of (111) HfO2 films with Ce, Y or Zr: 2.1 times as large on 5 values (mark 20%); the changes are 46% off; 2 of 2 go the right way. This missed our marks. A remanent value counts only the part of a film that is polar and switches.", "The steepest slope of a uniform reversal's energy against its polarisation, on the route where it's least, against the coercive fields along c of (111) HfO2 films with Ce, Y or Zr: 7.7 times as large on 5 values (mark 50%). This missed our marks. Films switch by nuclei and moving walls.", "Barriers have no measured values. Other dopants weren't checked, nor the effects of vacancies or strain.", "VASP's r²SCAN+rVV10 differs by 4% on 22 barriers (of 74 meV per formula unit on average).", "In undoped crystals, on 24 barriers (of 106 meV per formula unit on average), the differences from the RPA are 5% for r²SCAN+rVV10, 7% for r²SCAN, 5% for PBEsol, 9% for LDA and 12% for HSE06.", "The free path is searched twice, the second time harder, and the lower sound one is kept. ", "Our DFT code warns that the Berry phases' mesh is coarse, but 2×2×4 k-points changed 15 polarisations by 0.3% at most.", "Another quasi-random arrangement of the dopants changed 48 uniform barriers by 11% on average, and 37 meV per formula unit at most."], "starting_state": {"r²SCAN+rVV10": {"a_b_c_A": [5.328, 5.076, 5.095], "angles_deg": [91.6, 91.3, 91.2], "volume_per_cation_site_A3": 34.42, "by_element": {"Ti": {"coordination": 5.4, "bond_A": 1.978, "bader_charge_e": 2.35}, "Zr": {"coordination": 6.5, "bond_A": 2.146, "bader_charge_e": 2.69}, "O": {"coordination": 3.2, "bond_A": 2.133, "bader_charge_e": -1.33}}, "mean_anion_shifts_from_fluorite_A": {"tetragonal_along_a": 0.384, "polar_along_c": 0.237, "antipolar_along_c": 0.253}, "mean_stress_in_the_plane_GPa": 5.0}, "gap_eV": {"r²SCAN+rVV10": 3.45, "HSE06": 4.72}}, "uniform_reversal": {"by the tetragonal structure": {"motion": "The threefold oxygens go back through their fluorite sites, and the same layers end polar.", "barrier_meV_per_formula_unit": {"r²SCAN+rVV10": 32.2, "r²SCAN": 29.8, "PBEsol": 32.0, "HSE06": 32.4}, "polarisation_uC_per_cm2": {"r²SCAN+rVV10": 44.7, "r²SCAN": 41.1, "PBEsol": 46.2, "LDA": 49.8}, "steepest_slope_as_a_field_there_and_back_MV_per_cm": {"r²SCAN+rVV10": [8.1, 8.1], "r²SCAN": [8.0, 7.0], "PBEsol": [7.7, 8.2], "LDA": [8.6, 8.9]}, "reversed_state's_energy_meV_per_formula_unit": {"r²SCAN+rVV10": 8.6, "r²SCAN": 10.0, "PBEsol": 7.5, "LDA": 6.7}, "r²SCAN+rVV10": {"tetragonal_minimum": "yes", "polarisation_normal_to_the_film_uC_per_cm2": 25.5, "anions'_mean_travel_against_the_cations_A": 0.491, "effective_charge_of_an_anion_over_that_travel_e": -1.95, "images": {"charge_switched_uC_per_cm2": [0.0, 6.3, 12.8, 21.2, 26.9, 34.6, 42.9, 50.6, 58.7, 67.4, 75.5, 82.6, 89.4], "energy_meV_per_formula_unit": [0.0, 3.8, 11.3, 14.6, 8.8, 4.8, 12.2, 25.9, 32.3, 27.0, 15.3, 8.6], "largest_force_left_eV_per_A": 0.03}}, "top": {"r²SCAN+rVV10": {"a_b_c_A": [5.278, 5.103, 5.099], "angles_deg": [91.2, 91.8, 91.4], "volume_per_cation_site_A3": 34.3, "by_element": {"Ti": {"coordination": 4.6, "bond_A": 1.931, "bader_charge_e": 2.34}, "Zr": {"coordination": 6.2, "bond_A": 2.133, "bader_charge_e": 2.69}, "O": {"coordination": 3.0, "bond_A": 2.117, "bader_charge_e": -1.33}}, "mean_anion_shifts_from_fluorite_A": {"tetragonal_along_a": 0.345, "polar_along_c": -0.129, "antipolar_along_c": -0.105}, "mean_stress_in_the_plane_GPa": 3.3}, "gap_eV": {"r²SCAN+rVV10": 3.55, "HSE06": 4.81}}}, "with the layers changing roles": {"motion": "The spacer layers turn polar as the polar ones turn into spacers. Halfway is the Pbcn structure, or the tetragonal one where the antipolar shift vanishes.", "barrier_meV_per_formula_unit": {"r²SCAN+rVV10": 19.8, "r²SCAN": 17.0, "PBEsol": 21.3, "HSE06": 18.6}, "polarisation_uC_per_cm2": {"r²SCAN+rVV10": 43.0, "r²SCAN": 39.2, "PBEsol": 44.5, "LDA": 48.5}, "steepest_slope_as_a_field_there_and_back_MV_per_cm": {"r²SCAN+rVV10": [7.1, 6.7], "r²SCAN": [5.5, 5.4], "PBEsol": [6.4, 6.5], "LDA": [6.9, 6.9]}, "reversed_state's_energy_meV_per_formula_unit": {"r²SCAN+rVV10": 0.0, "r²SCAN": 0.0, "PBEsol": 0.0, "LDA": 0.0}, "antipolar_shift_near_halfway_A": {"r²SCAN+rVV10": 0.04, "r²SCAN": 0.04, "PBEsol": 0.04, "LDA": 0.03}, "r²SCAN+rVV10": {"polarisation_normal_to_the_film_uC_per_cm2": 24.5, "anions'_mean_travel_against_the_cations_A": 0.474, "effective_charge_of_an_anion_over_that_travel_e": -1.95, "images": {"charge_switched_uC_per_cm2": [0.0, -0.6, -0.5, 1.0, 1.5, 1.1, 23.7, 43.0, 62.5, 84.8, 84.3, 86.4, 84.6, 86.8, 85.9], "energy_meV_per_formula_unit": [0.0, 0.1, 0.0, 0.1, 0.9, 0.2, 19.8, 13.2, 19.8, 0.3, 0.5, 0.1, 0.3, 0.2, 0.0], "largest_force_left_eV_per_A": 0.07}}, "top": {"r²SCAN+rVV10": {"a_b_c_A": [5.292, 5.092, 5.089], "angles_deg": [91.5, 91.8, 91.4], "volume_per_cation_site_A3": 34.25, "by_element": {"Ti": {"coordination": 5.0, "bond_A": 1.949, "bader_charge_e": 2.35}, "Zr": {"coordination": 6.1, "bond_A": 2.13, "bader_charge_e": 2.69}, "O": {"coordination": 3.0, "bond_A": 2.115, "bader_charge_e": -1.34}}, "mean_anion_shifts_from_fluorite_A": {"tetragonal_along_a": 0.345, "polar_along_c": 0.102, "antipolar_along_c": 0.116}, "mean_stress_in_the_plane_GPa": 2.6}, "gap_eV": {"r²SCAN+rVV10": 3.65, "HSE06": 4.93}}}, "across the cation planes": {"motion": "The threefold oxygens go on through a plane of cations, by the Pbcm structure. That moves charge the opposite way to the other two routes.", "barrier_meV_per_formula_unit": {"r²SCAN+rVV10": 146.8, "r²SCAN": 162.9, "PBEsol": 146.8, "LDA": 143.9, "HSE06": 183.0}, "polarisation_uC_per_cm2": {"r²SCAN+rVV10": 74.3, "r²SCAN": 77.1, "PBEsol": 73.4, "LDA": 71.8}, "steepest_slope_as_a_field_there_and_back_MV_per_cm": {"r²SCAN+rVV10": [12.9, 13.8], "r²SCAN": [13.6, 14.5], "PBEsol": [13.4, 14.3], "LDA": [14.2, 15.1]}, "reversed_state's_energy_meV_per_formula_unit": {"r²SCAN+rVV10": 5.5, "r²SCAN": 6.7, "LDA": 3.9}, "r²SCAN+rVV10": {"polarisation_normal_to_the_film_uC_per_cm2": 42.4, "anions'_mean_travel_against_the_cations_A": 0.786, "effective_charge_of_an_anion_over_that_travel_e": -2.03, "images": {"charge_switched_uC_per_cm2": [0.0, 9.3, 21.2, 35.9, 54.6, 76.2, 95.8, 113.3, 127.9, 139.5, 148.6], "energy_meV_per_formula_unit": [0.0, 8.6, 36.3, 76.3, 122.8, 146.3, 127.1, 83.7, 40.8, 13.6, 5.5], "largest_force_left_eV_per_A": 0.04}}, "top": {"r²SCAN+rVV10": {"a_b_c_A": [5.336, 5.021, 5.056], "angles_deg": [92.7, 91.6, 91.7], "volume_per_cation_site_A3": 33.8, "by_element": {"Ti": {"coordination": 5.3, "bond_A": 1.983, "bader_charge_e": 2.33}, "Zr": {"coordination": 6.1, "bond_A": 2.138, "bader_charge_e": 2.68}, "O": {"coordination": 3.0, "bond_A": 2.113, "bader_charge_e": -1.33}}, "mean_anion_shifts_from_fluorite_A": {"tetragonal_along_a": 0.355, "polar_along_c": 0.635, "antipolar_along_c": 0.635}, "mean_stress_in_the_plane_GPa": 8.0}, "gap_eV": {"r²SCAN+rVV10": 3.45, "HSE06": 4.64}}}}, "easiest_uniform_route": {"r²SCAN+rVV10": "with the layers changing roles", "r²SCAN": "with the layers changing roles", "PBEsol": "with the layers changing roles", "HSE06": "with the layers changing roles"}, "lowest_free_path_found": {"search": "PET-MAD relaxed 14 paths, towards 3 reversed states. The one that was kept, by its r²SCAN+rVV10 top, began as the route with the layers changing roles, taken as a moving front. It has 2 high summits in PET-MAD, of which r²SCAN+rVV10 refined 2.", "barrier_meV_per_formula_unit": {"r²SCAN+rVV10": 13.7, "r²SCAN": 10.9, "PBEsol": 14.1, "LDA": 14.7, "HSE06": 11.2}, "r²SCAN+rVV10": {"barrier_eV_per_cell": 0.44, "barrier_over_the_lowest_uniform_one": 0.69, "rows_of_oxygen_at_the_top": {"under a fifth of the way": 0, "on their way": 8, "over four fifths of the way": 8}}, "top": {"r²SCAN+rVV10": {"a_b_c_A": [5.292, 5.086, 5.091], "angles_deg": [91.5, 91.7, 91.5], "volume_per_cation_site_A3": 34.22, "by_element": {"Ti": {"coordination": 5.0, "bond_A": 1.939, "bader_charge_e": 2.35}, "Zr": {"coordination": 6.2, "bond_A": 2.131, "bader_charge_e": 2.69}, "O": {"coordination": 3.0, "bond_A": 2.116, "bader_charge_e": -1.33}}, "mean_anion_shifts_from_fluorite_A": {"tetragonal_along_a": 0.35, "polar_along_c": -0.118, "antipolar_along_c": 0.131}, "mean_stress_in_the_plane_GPa": 2.1}, "gap_eV": {"r²SCAN+rVV10": 3.66, "HSE06": 4.94}}}, "changes": {"from": "ZrO2 with Ti on 6.25% of the cation sites, as a (111) film at 0% biaxial strain", "the barrier to uniform reversal by the tetragonal structure, in meV per formula unit": {"r²SCAN+rVV10": -4.8, "r²SCAN": -5.9, "PBEsol": -5.4, "HSE06": -2.0, "methods_agree_on_the_sign": "too close to tell"}, "the barrier to uniform reversal with the layers changing roles, in meV per formula unit": {"r²SCAN+rVV10": -17.8, "r²SCAN": -16.9, "PBEsol": -17.2, "HSE06": -16.0, "methods_agree_on_the_sign": "yes", "note": "The other case's record lists a doubt on this."}, "the barrier to uniform reversal across the cation planes, in meV per formula unit": {"r²SCAN+rVV10": 25.8, "r²SCAN": 28.0, "LDA": 21.9, "HSE06": 29.6, "methods_agree_on_the_sign": "yes"}, "the barrier on the lowest free path found, in meV per formula unit": {"r²SCAN+rVV10": -16.5, "r²SCAN": -16.3, "PBEsol": -17.5, "LDA": -17.6, "HSE06": -14.2, "methods_agree_on_the_sign": "yes"}, "the polarisation that reverses by the tetragonal structure, in μC/cm²": {"r²SCAN+rVV10": -8.1, "r²SCAN": -8.2, "PBEsol": -7.7, "LDA": -7.1, "methods_agree_on_the_sign": "yes"}, "the polarisation that reverses across the cation planes, in μC/cm²": {"r²SCAN+rVV10": 6.0, "r²SCAN": 6.0, "PBEsol": 5.6, "LDA": 5.2, "methods_agree_on_the_sign": "yes"}}, "r²SCAN+rVV10_structure_at_the_top_with_the_layers_changing_roles": {"cell_A": [[10.582, -0.1, -0.162], [-0.157, 10.182, -0.162], [-0.157, -0.1, 10.176]], "fractional_positions": {"Ti": "0.0189 0.0032 0.0122; 0.2284 0.4919 0.2609", "Zr": "0.0083 0.0087 0.5119; 0.9943 0.2416 0.2548; 0.9904 0.2531 0.7688; 0.0126 0.5088 0.0118; 0.0041 0.5057 0.5131; 0.9954 0.7500 0.2655; 0.9932 0.7587 0.7697; 0.2375 0.9988 0.2580; 0.2413 0.9955 0.7579; 0.2556 0.2496 0.0109; 0.2602 0.2390 0.5049; 0.2379 0.4982 0.7554; 0.2613 0.7439 0.0081; 0.2585 0.7320 0.4974; 0.5013 0.0086 0.0116; 0.5077 0.0057 0.5074; 0.5031 0.2524 0.2651; 0.4894 0.2539 0.7615; 0.5071 0.5120 0.0074; 0.5100 0.5030 0.5063; 0.5004 0.7504 0.2623; 0.4890 0.7496 0.7560; 0.7428 0.9967 0.2546; 0.7381 0.0049 0.7580; 0.7488 0.2489 0.0020; 0.7625 0.2424 0.5033; 0.7464 0.4984 0.2540; 0.7433 0.5044 0.7589; 0.7520 0.7523 0.0069; 0.7592 0.7441 0.5070", "O": "0.1518 0.1333 0.1375; 0.1063 0.1287 0.3845; 0.1524 0.1310 0.6363; 0.0921 0.1269 0.8927; 0.0847 0.3872 0.1547; 0.1707 0.3855 0.3988; 0.0822 0.3878 0.6540; 0.1550 0.3821 0.9004; 0.1614 0.6269 0.1416; 0.1016 0.6249 0.3853; 0.1506 0.6312 0.6348; 0.1041 0.6340 0.8881; 0.0815 0.8889 0.1469; 0.1592 0.8769 0.3965; 0.0803 0.8925 0.6574; 0.1599 0.8854 0.9050; 0.4018 0.1368 0.1317; 0.3570 0.1055 0.3859; 0.3999 0.1162 0.6353; 0.3450 0.1202 0.8869; 0.3297 0.3841 0.1626; 0.4207 0.3453 0.4168; 0.3327 0.3588 0.6572; 0.4065 0.3639 0.9085; 0.4116 0.6417 0.1194; 0.3492 0.5992 0.3702; 0.3982 0.6163 0.6257; 0.3525 0.6179 0.8792; 0.3403 0.8772 0.1497; 0.4126 0.8488 0.4100; 0.3291 0.8549 0.6534; 0.4090 0.8649 0.9004; 0.6534 0.1301 0.1335; 0.6079 0.1272 0.3817; 0.6498 0.1345 0.6315; 0.5936 0.1348 0.8853; 0.5850 0.3896 0.1520; 0.6651 0.3832 0.4005; 0.5827 0.3940 0.6585; 0.6574 0.3926 0.9034; 0.6565 0.6291 0.1323; 0.6053 0.6275 0.3817; 0.6504 0.6338 0.6336; 0.6014 0.6373 0.8828; 0.5870 0.8878 0.1510; 0.6608 0.8836 0.4021; 0.5806 0.8917 0.6561; 0.6618 0.8954 0.9072; 0.9080 0.1015 0.1221; 0.8583 0.1150 0.3786; 0.9008 0.1241 0.6300; 0.8413 0.1407 0.8704; 0.8360 0.3486 0.1592; 0.9181 0.3566 0.4043; 0.8347 0.3681 0.6509; 0.9039 0.3794 0.9014; 0.9045 0.6103 0.1381; 0.8546 0.6155 0.3856; 0.9012 0.6249 0.6355; 0.8528 0.6368 0.8821; 0.8335 0.8481 0.1663; 0.9126 0.8600 0.4099; 0.8330 0.8645 0.6595; 0.9145 0.8868 0.9123"}}, "run_times": ["tighter r²SCAN+rVV10 relaxations of the phases in our DFT code, 6 runs (96 atoms): 50 to 139 s each on 8 vCPUs (AMD EPYC, Intel Xeon).", "one route's r²SCAN+rVV10 relaxations and elastic bands in our DFT code, with starts and steps from PET-MAD, 3 runs (96 atoms): 752 to 3,933 s each on 8 vCPUs (Intel Xeon).", "a search for paths with PET-MAD, and its r²SCAN+rVV10 saddles in our DFT code, 2 runs (96 atoms): 846 to 1,400 s each on 16 vCPUs (AMD EPYC, Intel Xeon).", "r²SCAN+rVV10 single points in our DFT code, with a search for lower electronic states and Bader charges (96 atoms): 3,649 s on 8 vCPUs (Intel Xeon).", "the phases, bands and saddle relaxed again in r²SCAN, in our DFT code, with steps from PET-MAD (96 atoms): 3,798 s on 8 vCPUs (Intel Xeon).", "tighter r²SCAN relaxations of the phases in our DFT code (96 atoms): 275 s on 8 vCPUs (Intel Xeon).", "r²SCAN single points in our DFT code, with a search for lower electronic states (96 atoms): 863 s on 8 vCPUs (Intel Xeon).", "the phases, bands and saddle relaxed again in PBEsol, in our DFT code, with steps from PET-MAD (96 atoms): 2,845 s on 8 vCPUs (Intel Xeon).", "tighter PBEsol relaxations of the phases in our DFT code (96 atoms): 413 s on 8 vCPUs (Intel Xeon).", "PBEsol single points in our DFT code, with a search for lower electronic states (96 atoms): 166 s on 8 vCPUs (AMD EPYC).", "the phases, bands and saddle relaxed again in LDA, in our DFT code, with steps from PET-MAD (96 atoms): 2,791 s on 8 vCPUs (Intel Xeon).", "tighter LDA relaxations of the phases in our DFT code (96 atoms): 202 s on 8 vCPUs (AMD EPYC).", "LDA single points in our DFT code, with a search for lower electronic states (96 atoms): 226 s on 8 vCPUs (Intel Xeon).", "HSE06 single points in our DFT code, with a search for lower electronic states (96 atoms): 2,389 s on 16 vCPUs (Intel Xeon).", "r²SCAN+rVV10 single points in our DFT code, with a search for lower electronic states and Berry phases (96 atoms): 1,906 s on 8 vCPUs (AMD EPYC).", "r²SCAN single points in our DFT code, with a search for lower electronic states and Berry phases (96 atoms): 1,628 s on 8 vCPUs (Intel Xeon).", "PBEsol single points in our DFT code, with a search for lower electronic states and Berry phases (96 atoms): 993 s on 8 vCPUs (Intel Xeon).", "LDA single points in our DFT code, with a search for lower electronic states and Berry phases (96 atoms): 403 s on 8 vCPUs (AMD EPYC)."]}